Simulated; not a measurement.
{"formula": "Ca8Ir2Au", "space_group": "Cm", "property": "Bader charges", "method": {"name": "r²SCAN, with Bader's analysis of the density", "program": "our DFT code", "known_error": "In our tests on over 100 crystals, our DFT code's and VASP's mean charges of an element differed by 0.01 e in the median, and by about 0.3 e at most, in perchlorates, where our DFT code's match a calculation with all the electrons."}, "notes": ["Sites are numbered by element in the order of the structure's list, and are given only where an element's atoms differ by 0.05 e or more.", "A Bader charge is not an oxidation state: in a salt it's usually smaller, and in an alloy it also counts how the atoms share the space.", "Our own script averages the atoms' charges, and gives any maximum of the density on a bond between two like atoms of a non-metal or metalloid to those atoms.", "Electrons between the atoms, as in an electride, count as an atom's unless the density has a maximum there.", "The values leave out spin–orbit coupling."], "values": {"mean_charges_e": {"Ca": 1.15, "Ir": -3.42, "Au": -2.36}, "charges_of_unlike_sites_e": {"Ca1": 1.17, "Ca2": 1.18, "Ca3": 1.21, "Ca4": 1.1, "Ca5": 1.11}, "mean_basin_volumes_Å3": {"Ca": 18.9, "Ir": 59.1, "Au": 55.2}}, "structure": {"cell": {"a": 8.825, "b": 12.912, "c": 5.914, "beta": 105.62}, "sites": [["Ca", "2a", 0, 0, 0], ["Ca", "2a", 0.2536, 0, 0.5888], ["Ca", "4b", 0.1218, 0.2684, 0.7876], ["Ca", "4b", 0.325, 0.3642, 0.3718], ["Ca", "4b", 0.424, 0.1366, 0.1936], ["Ir", "4b", 0.127, 0.1852, 0.2927], ["Au", "2a", 0.6224, 0, 0.9456]], "relaxed_in": "r²SCAN", "starting_structure": "a calculated one from the Alexandria database"}, "ground_state": {"method": "r²SCAN", "program": "our DFT code", "energy_above_hull_meV_per_atom": 56, "magnetic_order": "none"}, "run_times": {"this_property": ["Our DFT code, r²SCAN single point with Bader charges (11 atoms, 324 k-points): 37 s on 16 vCPUs (AMD EPYC)."]}}